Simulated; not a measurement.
{"formula": "Rh4BeSi2", "space_group": "P4/mmm", "property": "electric field gradients and quadrupole couplings", "method": {"name": "r²SCAN", "program": "dft", "known_error": "In our tests on 74 crystals, 83 quadrupole couplings of various elements lay typically 10% from the measured ones, and within 25% four times in five, though small ones can be far off."}, "notes": ["The gradients are for atoms at rest. Vzz is the tensor's principal value of largest size. A coupling is the size of eQVzz/h, for the isotope's tabulated quadrupole moment Q (Stone, IAEA, INDC(NDS)-0833, 2021). A site's number counts its element's sites in the structure's order."], "caution": "Some of these results are doubtful; see the notes after them.", "values": {"sites": {"Rh": {"Vzz_1e21_V_per_m2": 0.67, "asymmetry": 0.41}, "Be": {"Vzz_1e21_V_per_m2": 0.03}, "Si1": {"Vzz_1e21_V_per_m2": 1.44, "asymmetry": 0.0}, "Si2": {"Vzz_1e21_V_per_m2": -1.21, "asymmetry": 0.0}}}, "structure": {"cell": {"a": 3.984, "c": 5.615}, "sites": [["Rh", "4i", 0, 0.5, 0.2499], ["Be", "1a", 0, 0, 0], ["Si", "1b", 0, 0, 0.5], ["Si", "1c", 0.5, 0.5, 0]], "relaxed_in": "r²SCAN", "starting_structure": "a guess, made by putting other elements into another crystal's structure, and relaxing or resizing it with learned potentials"}, "ground_state": {"method": "r²SCAN", "program": "dft", "energy_above_hull_meV_per_atom": 0, "magnetic_order": "none"}, "notes_on_the_results": {"notes": ["At Rh, Si1 and Si2, a coarser mesh of k-points may change the gradient by up to a quarter, or by 0.04 × 10²¹ V/m² where it is small.", "At Be the asymmetry comes out as 0.00, with Vzz along c, and 9Be's coupling and highest NQR line as 0.033 and 0.016 MHz. Only Vzz is given as a value, and it shows only that the gradient is near zero, since in a metal so small a one may be mostly the k-mesh's noise."]}, "run_times": {"this_property": ["r²SCAN single point with electric field gradients (7 atoms, 4,500 k-points): 11 s on 16 vCPUs (Intel Xeon).", "r²SCAN single point with electric field gradients (7 atoms, 2,048 k-points): 21 s on 4 vCPUs (Intel Xeon).", "Together these used 4.3 vCPU-minutes."]}}